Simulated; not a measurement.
{"formula": "Na4Pu3SbS8", "space_group": "R-3m", "property": "magnetic ground state among collinear orders", "method": {"name": "r²SCAN", "program": "dft", "known_error": "On compounds of Ce, Yb and the actinides in our tests, it told rightly whether a magnet has a net moment or is an antiferromagnet in 29 of 41, and gave moments to 30 of 43 that have no magnetic order."}, "notes": ["The moments are spins alone, and a site's is that within a sphere whose radius is about 0.4 of its atom's shortest bond.", "A label such as S1 counts that element's sites, in the structure's order.", "The values with spin–orbit coupling rest on a further run, with no atom moved and the spins started along c. All the others leave it out. A small change in an actinide's spin doesn't show that the coupling matters little.", "A partly filled 5f shell has several states in r²SCAN, and a calculation can end in one that is up to 0.1 eV per atom above the lowest, with another gap and another ranking of the magnetic orders.", "The moments on plutonium are the spins alone, without the orbital moment, which opposes the spin and is usually as large or larger. The real moments on plutonium, and their order, may be quite different, or they may vanish. With five 5f electrons plutonium's real moment is about 1 μB at most, and with six it is zero, so a larger spin here doesn't mean a larger real moment.", "r²SCAN puts the filled 5f levels of plutonium too high and the empty ones too low, so the real gap may be much wider than r²SCAN's.", "With spin–orbit coupling a gap in r²SCAN is usually too narrow, so it needn't be nearer the real one than the gap without."], "caution": "Some of these results are doubtful; see the notes after them.", "structure": {"cell": {"a": 8.137, "c": 19.764}, "sites": [["Na", "3a", 0, 0, 0], ["Na", "9e", 0.5, 0, 0], ["Pu", "9d", 0.5, 0, 0.5], ["Sb", "3b", 0, 0, 0.5], ["S", "6c", 0, 0, 0.244], ["S", "18h", 0.1652, 0.8348, 0.5767]], "relaxed_in": "r²SCAN", "starting_structure": "a calculated one from the Alexandria database"}, "values": {"magnetic_order": "ferromagnetic", "kind_of_order_is_decided_in_this_method": false, "net_moment_μB_per_formula_unit": 15.0, "magnetisation_T": 0.46, "site_moments_μB": {"Pu": 4.74, "S1": -0.07, "S2": -0.04}, "with_spin_orbit": {"sizes_of_spin_moments_μB": {"Pu": 4.56}, "net_spin_moment_μB_per_formula_unit": 14.55}, "without_it_on_the_same_k_points": {"sizes_of_spin_moments_μB": {"Pu": 4.74}, "net_spin_moment_μB_per_formula_unit": 15.0}, "list_of_orders": [{"order": "parallel spins", "energy_meV_per_magnetic_atom": 0}, {"order": "spins opposed in none of the Pu–Pu pairs at 4.07 Å and all at 6.99 Å", "energy_meV_per_magnetic_atom": 0.2}, {"order": "spins opposed in 1/3 of the Pu–Pu pairs at 4.07 Å and 1/6 at 6.99 Å", "energy_meV_per_magnetic_atom": 12.2}, {"order": "spins opposed in 1/3 of the Pu–Pu pairs at 4.07 Å and 1/3 at 6.99 Å", "energy_meV_per_magnetic_atom": 12.2}]}, "ground_state": {"method": "r²SCAN", "program": "dft", "energy_above_hull_meV_per_atom": 7}, "notes_on_the_results": {"notes": ["By their coarse meshes of k-points, the list's energies can be several meV off.", "The magnetic order is undecided, since the lowest states are too close to rank with confidence. One of them has opposed spins and no net moment, and the values are for another.", "This is the lowest state found from eight collinear starts. The list's distances and energies, per Pu, are from rougher runs with fewer k-points, on the structure relaxed from parallel spins. With the full k-points, and relaxed only where that promised a gain, the best other state lies 0.3 meV per Pu higher. The list leaves out further states, from +21 up."]}}